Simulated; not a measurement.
{"formula": "SrIn6", "space_group": "P4/nbm", "property": "orbital make-up of the electronic states", "method": {"name": "r²SCAN, with Löwdin's projections of the states", "program": "our DFT code", "known_error": "In our tests on 61 crystals, our DFT code and VASP agreed within 0.05 eV on a centre and 1 point on a share nine times in ten, but another choice of orbitals often changes a share by 10 to 60% of itself, and typically moves a centre by 0.1 eV, or by 0.3 for an early metal's d and 0.7 for a metal's p."}, "notes": ["Our DFT code projects the states on free atoms' orbitals, made orthogonal by Löwdin's method, and our own script averages over energy, so counts and shares are approximate.", "A shell's centre is the mean energy of the middle 80% of its filled states, over all its element's atoms, and its marks are the means around their 10% and 90% points. Its count includes its share of the bonds, so a formally empty shell has one too.", "Energies are from the Fermi level, and states are counted down to −17 eV. A shell may have gaps between its marks, so its centre is a mean and needn't be a level. Weight in a distant band can pull a mark far out, and the centre too.", "Densities of states are of both spins, and are converged to about 5%, except beside narrow peaks and in dips. Those at the Fermi level are averaged over about 0.1 eV, so beside a steep edge they take in its tail.", "The rest of the states lies in shells that aren't named, such as most elements' outer s, or in no orbital, as between the atoms. Most metals' empty p shells aren't projected on, so their neighbours' counts and shares take in part of that weight.", "The empty d shell of Sr is projected on for the shares, and not for the counts.", "The d shell of Sr is wide enough to take in part of the neighbours' states, so its weight at the Fermi level can be too high.", "These states are calculated without spin–orbit coupling, which would split In 5p."], "values": {"filled_shells": {"In 5s": {"electrons_per_atom": 1.2, "centre_eV": -5.32, "lower_mark_eV": -8.4, "upper_mark_eV": -1.7}, "In 5p": {"electrons_per_atom": 2.1, "centre_eV": -2.88, "lower_mark_eV": -7.1, "upper_mark_eV": -0.6}}, "states_at_the_fermi_level_per_eV_per_atom": 0.35, "mean_states_per_eV_per_atom_in_ranges_from_the_fermi_level": {"−1.5 to 0 eV": 0.48, "−0.3 to 0 eV": 0.32, "0 to 0.3 eV": 0.34, "0 to 1.5 eV": 0.37}, "shares_at_the_fermi_level_percent": {"In 5p": 66, "Sr 4d": 17, "In 5s": 15, "the rest": 2}, "states_at_the_fermi_level_per_eV_per_atom_of_its_element": {"Sr 4d": 0.42, "In 5s": 0.06, "In 5p": 0.27}}, "structure": {"origin_choice": 2, "cell": {"a": 6.746, "c": 8.718}, "sites": [["Sr", "2c", 0.75, 0.25, 0], ["In", "4g", 0.25, 0.25, 0.163], ["In", "8m", 0.0698, 0.9302, 0.3534]], "relaxed_in": "r²SCAN", "starting_structure": "a calculated one from the Alexandria database"}, "ground_state": {"method": "r²SCAN", "program": "our DFT code", "energy_above_hull_meV_per_atom": 0, "magnetic_order": "none"}, "notes_on_the_results": {"notes": ["Within 1.5 eV of the Fermi level the density of states, per eV and atom and averaged over about 0.1 eV, is highest (0.62) at −1.45 eV. It stays above half of that from −2.68 to −0.18 eV, which reaches beyond those 1.5 eV. Within 1.5 eV of the Fermi level it is lowest (0.21) at +0.55 eV."]}, "run_times": {"this_property": ["Our DFT code, r²SCAN single point with density of states, 2 runs (14 atoms, 144 k-points, 800-point k-mesh for the density of states): 32 to 33 s each on 16 vCPUs (AMD EPYC).", "Of these, the runs added for the analysis of the shells (methods run: r²SCAN) used 8.5 vCPU-minutes.", "Of these, the runs added for the analysis of the Fermi level (methods run: r²SCAN) used 8.8 vCPU-minutes.", "A calculation may also rest on runs that weren't added for it."]}}